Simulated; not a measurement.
{"formula": "CoPd2Pt", "space_group": "P4mm", "property": "surface energy and work function", "of": {"face": "(0 0 1)", "terminations": ["Pd, with Pt at 2.07 Å beneath it as cut", "Pd, with Co at 1.79 Å beneath it as cut"]}, "method": {"name": "r²SCAN on a slab", "program": "dft", "known_error": "In our r²SCAN tests on four faces of Fe and Ni, work functions were 0.25 to 1.0 eV too low, and Fe's mean surface energy matched measurement; other magnets' are untested."}, "notes": ["The slab was started in the crystal's magnetic order, and no other was tried at the face.", "The surface stress is rough: in our test on one face of a metal, it went from 0.8 to 1.9 N/m with the mesh and the thickness.", "The moments are sizes, for each element's outermost atoms, however deep those lie. Each is within a sphere whose radius is about 0.4 of its atom's shortest bond, so a change in that bond at the face changes the value by that alone.", "The cut breaks 54.3 Pd–Pd (2.81 Å) bonds per nm², for the two new faces together.", "The slab's two sides differ, so its energy and stress are their means, and any pair of numbers is in the order of the terminations.", "The slab is bare and stoichiometric. A learned potential (PET-OMat) chose its cut and starting positions, from which r²SCAN relaxed it, with its middle held. A reconstruction may have been missed, and no other thickness was tried.", "The values leave out spin–orbit coupling.", "The remaining notes are on the crystal's structure and ground state.", "r²SCAN puts the magnetic metals Cr, Fe and Co too low in energy beside many of their compounds, so one that has been made can seem unstable, most of all where that element is among its competing phases.", "r²SCAN can give a metal moments that are too large, or that the real one lacks, and can choose the wrong order."], "structure": {"cell": {"a": 2.713, "c": 7.678}, "sites": [["Co", "1a", 0, 0, 0], ["Pd", "1a", 0, 0, 0.4997], ["Pd", "1b", 0.5, 0.5, 0.2325], ["Pt", "1b", 0.5, 0.5, 0.7695]], "relaxed_in": "r²SCAN", "starting_structure": "a calculated one from the Alexandria database", "slab": {"atoms": 8, "thickness_A": 15.4, "surface_cell": {"a": 2.71, "b": 2.71, "gamma": 90.0}}}, "values": {"mean_surface_energy_J_per_m2": 1.6, "work_function_eV": [5.1, 4.76], "mean_tensile_surface_stress_averaged_over_directions_N_per_m": 1.7, "outer_atoms_move_out_from_slab_middle_A": [{"Pd": -0.04}, {"Pd": 0.01}], "moment_within_spheres_of_topmost_atoms_μB": [{"Pt": 0.36, "Co": 2.28, "Pd": 0.13}, {"Pt": 0.29, "Co": 2.26, "Pd": 0.3}], "their_moment_within_spheres_in_the_crystal_μB": [{"Pt": 0.36, "Co": 2.27, "Pd": 0.2}, {"Pt": 0.36, "Co": 2.27, "Pd": 0.37}]}, "ground_state": {"method": "r²SCAN", "program": "dft", "energy_above_hull_meV_per_atom": 5, "magnetic_order": "ferromagnetic"}, "run_times": {"this_property": ["The learned potential PET-OMat, first guess at the structure, which DFT may not use (4 atoms): 8 s on 4 vCPUs (Intel Xeon).", "The learned potential PET-OMat, screening and relaxations of candidate slabs, 3 runs (at most 96 atoms): from 26 s (1 face) to 2.1 min (14 faces) on 16 vCPUs (AMD EPYC), summing to 3.1 min.", "r²SCAN relaxation in a fixed cell, 6 runs (spin-polarised, cell with vacuum): from 26 s (8 atoms, 196 k-points, 4 steps) to 2.6 min (32 atoms, 42 k-points, 6 steps) on 16 vCPUs, summing to 9.8 min.", "r²SCAN single point, 4 runs (spin-polarised): from 79 s (4 atoms, 3,600 k-points) to 4.0 min (4 atoms, 3,640 k-points) on 4 vCPUs (Intel Xeon), summing to 12 min.", "r²SCAN single point, 6 runs (spin-polarised): from 54 s (16 atoms, 140 k-points, cell with vacuum) to 4.0 min (32 atoms, 80 k-points, cell with vacuum) on 16 vCPUs, summing to 12 min.", "Together these used 7.4 vCPU-hours.", "These runs were for 6 cuts of its faces together."]}}